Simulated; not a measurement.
{"formula": "Rb2Hg3Cl8", "space_group": "C2/m", "property": "refractive index and optical absorption", "method": {"name": "r²SCAN+rVV10 by independent particles, moved to HSE06's gap, without excitons, local fields, phonons or spin–orbit coupling", "program": "dft", "known_error": "In our tests on 54 crystals with direct gaps over 1.2 eV, it missed the refractive index measured below the gap by 3% on average, while Abbe numbers were about a quarter too high, and absorption near the edge was often only half the measured."}, "notes": ["If p, d or f levels of Hg form a band edge, spin–orbit coupling mixes them, which can brighten a weak or forbidden transition, though not one that parity forbids, and can shrink the spread between polarisations.", "The onsets rest on HSE06's gap, which is too narrow in such halides, and leave out excitons, which lower a real edge and so take back part of that error. In our tests on five, that gap lay from 1.5 eV under the measured edge of absorption to 0.3 above it.", "Coordinates of k are in the reciprocal axes of the conventional cell.", "The remaining notes are on the crystal's structure and ground state.", "The gap of a halide in r²SCAN+rVV10 is typically 25 to 35% too narrow, by our tests."], "caution": "The crystal's structure or ground state is in some doubt; see the notes after the results.", "values": {"refractive_index_at_long_wavelengths": 1.76, "electronic_permittivity": 3.11, "refractive_index_at_589_nm": 1.8, "refractive_index_at_589_nm_by_polarisation": {"at 29° from a": 1.71, "along b": 1.78, "at 46° from c": 1.91}, "birefringence_at_long_wavelengths": 0.183, "birefringence_at_589_nm": 0.2, "abbe_number": 28, "onset_of_direct_absorption_at_1_per_μm_eV": 4.33, "onset_above_band_gap_eV": 0.18, "onset_of_direct_absorption_at_10_per_μm_eV": 4.67, "direct_absorption_at_589_nm_per_μm": 0, "efficiency_of_an_ideal_solar_cell_0.5_μm_thick_by_direct_absorption_percent": 0.0}, "structure": {"cell": {"a": 14.869, "b": 10.241, "c": 5.539, "beta": 106.45}, "sites": [["Rb", "4i", 0.2665, 0, 0.9914], ["Hg", "2a", 0, 0, 0], ["Hg", "4h", 0, 0.304, 0.5], ["Cl", "4i", 0.1157, 0, 0.387], ["Cl", "4i", 0.3934, 0, 0.596], ["Cl", "8j", 0.1069, 0.2357, 0.8928]], "relaxed_in": "r²SCAN+rVV10", "starting_structure": "a calculated one from the Open Quantum Materials Database"}, "ground_state": {"method": "r²SCAN+rVV10", "program": "dft", "energy_above_hull_meV_per_atom": 43, "magnetic_order": "none"}, "notes_on_the_results": {"notes": ["Every transition is moved up by 0.90 eV, which makes the least direct gap 4.30 eV, as in HSE06. The band gap in HSE06 is 4.15 eV, and without phonons nothing is absorbed between the two.", "The transition across r²SCAN+rVV10's least direct gap, at a point near k = (0, 0.13, 0), is weak: its Kane energy 2|p|²/m is 0.56 eV, as a mean over polarisations. The first transition at that point whose mean Kane energy is 1 eV or more lies 0.37 eV higher.", "Some polarisation reaches 1 per μm at 4.30 eV, and at 4.62 eV all of them do, a spread of 0.32 eV. The first polarisation lies along b and the last at 35° from a, 90° apart.", "Up to 11 eV, the mean ε₂, smoothed by 0.1 eV, has peaks of 2.1 at 5.4 eV, 3.2 at 6.9 eV, 5.0 at 7.4 eV and 3.3 at 9.3 eV.", "The remaining notes are on the crystal's structure and ground state.", "The crystal's relaxation moved far from the starting structure."]}, "run_times": {"this_property": ["HSE06 single point with band energies (13 atoms, 12 k-points, bands at 5 k-points): 18 s on 16 vCPUs (Intel Xeon).", "r²SCAN+rVV10 single point with independent-particle optics (13 atoms, 45 k-points, 138 bands, k·p interpolation between the k-points): 1.7 min on 4 vCPUs (Intel Xeon).", "r²SCAN+rVV10 single point with independent-particle optics (13 atoms, 45 k-points, 1 k-point for the optics, 30 empty bands): 54 s on 4 vCPUs (Intel Xeon).", "Together these used 15 vCPU-minutes."]}}